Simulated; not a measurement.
{"formula": "Rb2SrI2Cl2", "space_group": "I4/mmm", "property": "orbital make-up of the electronic states", "method": {"name": "r²SCAN+rVV10, with Löwdin's projections of the states", "program": "our DFT code", "known_error": "In our tests on 61 crystals, our DFT code and VASP agreed within 0.05 eV on a centre and 1 point on a share nine times in ten, but another choice of orbitals often changes a share by 10 to 60% of itself, and typically moves a centre by 0.1 eV, or by 0.3 for an early metal's d and 0.7 for a metal's p."}, "notes": ["Our DFT code projects the states on free atoms' orbitals, made orthogonal by Löwdin's method, and our own script averages over energy, so counts and shares are approximate.", "A shell's centre is the mean energy of the middle 80% of its filled states, over all its element's atoms, and its marks are the means around their 10% and 90% points. Its count includes its share of the bonds, so a formally empty shell has one too.", "Energies are from the valence-band top, and states are counted down to −17 eV. A shell may have gaps between its marks, so its centre is a mean and needn't be a level. Weight in a distant band can pull a mark far out, and the centre too.", "The shares of the highest filled and the lowest empty state are means over any states that are degenerate with them. Those within 0.3 eV can differ, since a flatter band nearby can outweigh that state.", "The empty d shell of Sr is projected on for the shares, and not for the counts.", "The d shell of Sr is wide enough to take in part of the neighbours' states, so its weight in the filled states can be too high.", "These states are calculated without spin–orbit coupling, which would split I 5p and Rb 4p.", "The remaining notes are on the crystal's structure and ground state.", "The gap of a halide in r²SCAN+rVV10 is typically 25 to 35% too narrow, by our tests.", "With spin–orbit coupling a gap in r²SCAN+rVV10 is usually too narrow, so it needn't be nearer the real one than the gap without."], "caution": "Some of these results are doubtful; see the notes after them.", "values": {"filled_shells": {"Rb 4p": {"electrons_per_atom": 6.0, "centre_eV": -9.74, "lower_mark_eV": -9.8, "upper_mark_eV": -9.7}, "I 5p": {"electrons_per_atom": 5.7, "centre_eV": -0.44, "lower_mark_eV": -0.9, "upper_mark_eV": -0.1}, "Cl 3p": {"electrons_per_atom": 5.8, "centre_eV": -2.3, "lower_mark_eV": -2.9, "upper_mark_eV": -1.8}}, "shares_within_0.3_eV_of_the_valence_band_top_percent": {"I 5p": 94, "Cl 3p": 3, "Sr 4d": 2, "the rest": 2}, "shares_within_0.3_eV_of_the_conduction_band_bottom_percent": {"I 5p": 2, "the rest": 98}, "shares_of_the_highest_filled_state_percent": {"I 5p": 98, "Cl 3p": 1, "the rest": 1}, "shares_of_the_lowest_empty_state_percent": {"the rest": 100}}, "structure": {"cell": {"a": 5.556, "c": 18.566}, "sites": [["Rb", "4e", 0, 0, 0.3681], ["Sr", "2a", 0, 0, 0], ["I", "4e", 0, 0, 0.1735], ["Cl", "4c", 0, 0.5, 0]], "relaxed_in": "r²SCAN+rVV10", "starting_structure": "a calculated one from the Alexandria database"}, "ground_state": {"method": "r²SCAN+rVV10", "program": "our DFT code", "energy_above_hull_meV_per_atom": 45, "magnetic_order": "none"}, "notes_on_the_results": {"notes": ["The highest energy at which Rb 4p holds most of the states is −9.63 eV, and the next band begins 6.25 eV above that.", "The rest of the states lies in shells that aren't named, such as most elements' outer s, or in no orbital, as between the atoms. At the conduction-band bottom it is so large that the named shells are a poor description. Most metals' empty p shells aren't projected on, so their neighbours' counts and shares take in part of that weight."]}, "run_times": {"this_property": ["Our DFT code, r²SCAN+rVV10 single point with density of states, 2 runs (7 atoms, 5×5×5 k-mesh, 11×11×11 k-mesh for the density of states): 22 to 26 s each on 16 vCPUs (Intel Xeon).", "Of these, the runs added for the analysis of the shells (methods run: r²SCAN+rVV10) used 5.9 vCPU-minutes.", "Of these, the runs added for the analysis of the band edges (methods run: r²SCAN+rVV10) used 6.9 vCPU-minutes.", "A calculation may also rest on runs that weren't added for it."]}}